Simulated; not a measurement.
{"formula": "YSc5Zn4", "space_group": "P4/mmm", "property": "electric field gradients and quadrupole couplings", "method": {"name": "r²SCAN", "program": "dft", "known_error": "In our tests on 74 crystals, 83 quadrupole couplings of various elements lay typically 10% from the measured ones, and within 25% four times in five, though small ones can be far off."}, "notes": ["The gradients are for atoms at rest. Vzz is the tensor's principal value of largest size. A coupling is the size of eQVzz/h, for the isotope's tabulated quadrupole moment Q (Stone, IAEA, INDC(NDS)-0833, 2021). A site's number counts its element's sites in the structure's order."], "caution": "Some of these results are doubtful; see the notes after them.", "structure": {"cell": {"a": 3.334, "c": 18.553}, "sites": [["Y", "1a", 0, 0, 0], ["Sc", "1d", 0.5, 0.5, 0.5], ["Sc", "2h", 0.5, 0.5, 0.141], ["Sc", "2h", 0.5, 0.5, 0.3207], ["Zn", "2g", 0, 0, 0.2314], ["Zn", "2g", 0, 0, 0.4089]], "relaxed_in": "r²SCAN", "starting_structure": "a calculated one from the Alexandria database"}, "values": {"sites": {"Y": {"Vzz_1e21_V_per_m2": -6.16, "asymmetry": 0.0}, "Sc1": {"Vzz_1e21_V_per_m2": -0.23, "asymmetry": 0.0, "Vzz_axis": "along c", "isotope": "45Sc", "quadrupole_coupling_size_MHz": 1.21, "highest_NQR_line_MHz": 0.258}, "Sc2": {"Vzz_1e21_V_per_m2": -1.19, "asymmetry": 0.0, "Vzz_axis": "along c", "isotope": "45Sc", "quadrupole_coupling_size_MHz": 6.34, "highest_NQR_line_MHz": 1.36}, "Sc3": {"Vzz_1e21_V_per_m2": 0.29, "asymmetry": 0.0, "Vzz_axis": "along c", "isotope": "45Sc", "quadrupole_coupling_size_MHz": 1.52, "highest_NQR_line_MHz": 0.326}, "Zn1": {"Vzz_1e21_V_per_m2": -0.24, "asymmetry": 0.0, "isotope": "67Zn", "quadrupole_coupling_size_MHz": 0.706, "highest_NQR_line_MHz": 0.212}, "Zn2": {"Vzz_1e21_V_per_m2": -0.31, "asymmetry": 0.0, "isotope": "67Zn", "quadrupole_coupling_size_MHz": 0.924, "highest_NQR_line_MHz": 0.277}}}, "ground_state": {"method": "r²SCAN", "program": "dft", "energy_above_hull_meV_per_atom": 35, "magnetic_order": "none"}, "notes_on_the_results": {"notes": ["At Y, Zn1 and Zn2, a coarser mesh of k-points may change the gradient by up to a quarter, or by 0.04 × 10²¹ V/m² where it is small."]}, "run_times": {"this_property": ["r²SCAN single point with electric field gradients (10 atoms, 1,944 k-points): 16 s on 16 vCPUs (AMD EPYC).", "r²SCAN single point with electric field gradients (10 atoms, 900 k-points): 29 s on 4 vCPUs (AMD EPYC).", "Together these used 6.2 vCPU-minutes."]}}